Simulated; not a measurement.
{"series": "the reactions of one O vacancy (at O216, a vacancy of O) in a stack of amorphous HfO₂ on amorphous SiO₂, by the reagent", "what_changes": "the reagent", "about": "These values are gathered from the members' own records, and the series may have further members that aren't given here. A pair of members is compared in the methods that have both. The methods disagree on it if two put it in opposite orders, each by more than any stated margin, and it's otherwise too close to tell if one is within that margin. Signs are counted likewise. A percentage is null where the mean size is within the margin. Agreement between methods doesn't show that they're right.", "quantities": [{"quantity": "the barrier from the start, in eV", "methods_and_checks": [{"for": ["H that leaves", "a proton that strips its H"], "about": "Plane-wave PAW DFT, with waves that fade out about a cutoff of 510 eV and end at 561, the one k-point (¼, ¼, ¼) and 0.01 eV of Gaussian smearing. A learned potential proposed each route, and r²SCAN and HSE06 each relaxed its ends and its elastic band, unless a member's note says otherwise. The other hybrids are single points on HSE06's path, and the other functionals on r²SCAN's. Each member has its own lowest route, so the partner atoms can differ, as well as what the series changes. A route has a start and an end. Each is this route's own local minimum, with the reactants or the products side by side, and their lowest form can lie well under it. Against 10 measured activation energies of H₂'s reaction with dangling bonds and of the H's loss, with zero-point terms, HSE06 was 0.35 eV off on average (16% of their size). That missed our marks, but beat predicting no change between like cases. The others' mean misses were: HISS 0.36 eV (17%), r²SCAN 0.39 eV (18%). At the Si and Ge of a channel, its barriers counted from H₂ in the gas were on average 0.33 eV too low (21%), and its energies to free an H atom 0.48 eV too high (18%). Some of the measured barriers count from H₂ dissolved in the oxide, which could move that first error by 0.1 eV (6%) either way. Those are all in Si, SiGe, SiC or SiO₂, and no other material's, passivant's or step's energy was checked."}, {"for": ["H₂"], "about": "Plane-wave PAW DFT, with waves that fade out about a cutoff of 510 eV and end at 561, the one k-point (¼, ¼, ¼) and 0.01 eV of Gaussian smearing. A learned potential proposed each route, and r²SCAN and HSE06 each relaxed its ends and its elastic band, unless a member's note says otherwise. The other hybrids are single points on HSE06's path, and the other functionals on r²SCAN's. Each member has its own lowest route, so the partner atoms can differ, as well as what the series changes. A route has a start and an end. Each is this route's own local minimum, with the reactants or the products side by side, and their lowest form can lie well under it. A site alone was relaxed once from the clean stack's structure, with no search for lower forms. Against 10 measured activation energies of H₂'s reaction with dangling bonds and of the H's loss, with zero-point terms, HSE06 was 0.35 eV off on average (16% of their size). That missed our marks, but beat predicting no change between like cases. The others' mean misses were: HISS 0.36 eV (17%), r²SCAN 0.39 eV (18%). At the Si and Ge of a channel, its barriers counted from H₂ in the gas were on average 0.33 eV too low (21%), and its energies to free an H atom 0.48 eV too high (18%). Some of the measured barriers count from H₂ dissolved in the oxide, which could move that first error by 0.1 eV (6%) either way. Those are all in Si, SiGe, SiC or SiO₂, and no other material's, passivant's or step's energy was checked."}], "members": [{"member": "H that leaves", "note": "The step is H in the O vacancy → the vacancy + H on a nearby anion, in a cell of charge +1. In HSE06 and r²SCAN the program warned that an end may lie above its minimum, which would make the barrier from it too low. In HSE06 the path from the end has to climb at least 1.62 eV out of a well past the top, which is more than its barrier. So no rate is given that way. In HSE06 the path passes a well of at least 1.62 eV, so it is more than one step, and only one of its tops was climbed. In HSE06 the path dips at least 0.21 eV under its start on that side of the top, so the barrier from that dip is higher. In r²SCAN the end lies under 0.03 eV below the top, and so is hardly a minimum. In r²SCAN the path from the end has to climb at least 0.96 eV out of a well past the top, which is more than its barrier. So no rate is given that way. In r²SCAN the path passes a well of at least 0.96 eV, so it is more than one step, and only one of its tops was climbed. In r²SCAN the path dips at least 0.15 eV under its start on that side of the top, so the barrier from that dip is higher. In r²SCAN another route's end, with the products placed otherwise, lies 0.17 eV under this one's, so the barrier from there is that much higher.", "HSE06": 1.92, "HISS": 2.17, "r²SCAN": 1.97}, {"member": "H₂", "note": "The step is the O vacancy + H₂ → 2 H on its cations. The two paths differ in whether Hf31–O85 changes, so some of the functionals' spread may come from that.", "HSE06": 0.45, "HISS": 0.54, "r²SCAN": 0.37, "r²SCAN+rVV10": 0.36, "RPBE": 0.23}, {"member": "a proton that strips its H", "note": "The step is H in the O vacancy + H on a nearby anion → the vacancy + H₂, in a cell of charge +2. In HSE06 and r²SCAN an atom over 5 Å away moves by over 0.4 Å between the ends, so the energies may include a change in the stack itself. In r²SCAN the program warned that an end may lie above its minimum, which would make the barrier from it too low. In r²SCAN another route's start, with the reactants placed otherwise, lies 0.13 eV under this one's, so the barrier from there is that much higher. In r²SCAN another route's end, with the products placed otherwise, lies 0.16 eV under this one's, so the barrier from there is that much higher.", "HSE06": 1.39, "HISS": 1.48}]}, {"quantity": "the reverse barrier, in eV", "methods_and_checks": [{"for": ["H that leaves", "a proton that strips its H"], "about": "Plane-wave PAW DFT, with waves that fade out about a cutoff of 510 eV and end at 561, the one k-point (¼, ¼, ¼) and 0.01 eV of Gaussian smearing. A learned potential proposed each route, and r²SCAN and HSE06 each relaxed its ends and its elastic band, unless a member's note says otherwise. The other hybrids are single points on HSE06's path, and the other functionals on r²SCAN's. Each member has its own lowest route, so the partner atoms can differ, as well as what the series changes. A route has a start and an end. Each is this route's own local minimum, with the reactants or the products side by side, and their lowest form can lie well under it. Against 10 measured activation energies of H₂'s reaction with dangling bonds and of the H's loss, with zero-point terms, HSE06 was 0.35 eV off on average (16% of their size). That missed our marks, but beat predicting no change between like cases. The others' mean misses were: HISS 0.36 eV (17%), r²SCAN 0.39 eV (18%). At the Si and Ge of a channel, its barriers counted from H₂ in the gas were on average 0.33 eV too low (21%), and its energies to free an H atom 0.48 eV too high (18%). Some of the measured barriers count from H₂ dissolved in the oxide, which could move that first error by 0.1 eV (6%) either way. Those are all in Si, SiGe, SiC or SiO₂, and no other material's, passivant's or step's energy was checked."}, {"for": ["H₂"], "about": "Plane-wave PAW DFT, with waves that fade out about a cutoff of 510 eV and end at 561, the one k-point (¼, ¼, ¼) and 0.01 eV of Gaussian smearing. A learned potential proposed each route, and r²SCAN and HSE06 each relaxed its ends and its elastic band, unless a member's note says otherwise. The other hybrids are single points on HSE06's path, and the other functionals on r²SCAN's. Each member has its own lowest route, so the partner atoms can differ, as well as what the series changes. A route has a start and an end. Each is this route's own local minimum, with the reactants or the products side by side, and their lowest form can lie well under it. A site alone was relaxed once from the clean stack's structure, with no search for lower forms. Against 10 measured activation energies of H₂'s reaction with dangling bonds and of the H's loss, with zero-point terms, HSE06 was 0.35 eV off on average (16% of their size). That missed our marks, but beat predicting no change between like cases. The others' mean misses were: HISS 0.36 eV (17%), r²SCAN 0.39 eV (18%). At the Si and Ge of a channel, its barriers counted from H₂ in the gas were on average 0.33 eV too low (21%), and its energies to free an H atom 0.48 eV too high (18%). Some of the measured barriers count from H₂ dissolved in the oxide, which could move that first error by 0.1 eV (6%) either way. Those are all in Si, SiGe, SiC or SiO₂, and no other material's, passivant's or step's energy was checked."}], "members": [{"member": "H that leaves", "note": "The step is H in the O vacancy → the vacancy + H on a nearby anion, in a cell of charge +1. In HSE06 and r²SCAN the program warned that an end may lie above its minimum, which would make the barrier from it too low. In HSE06 the path from the end has to climb at least 1.62 eV out of a well past the top, which is more than its barrier. So no rate is given that way. In HSE06 the path passes a well of at least 1.62 eV, so it is more than one step, and only one of its tops was climbed. In HSE06 the path dips at least 0.21 eV under its start on that side of the top, so the barrier from that dip is higher. In r²SCAN the end lies under 0.03 eV below the top, and so is hardly a minimum. In r²SCAN the path from the end has to climb at least 0.96 eV out of a well past the top, which is more than its barrier. So no rate is given that way. In r²SCAN the path passes a well of at least 0.96 eV, so it is more than one step, and only one of its tops was climbed. In r²SCAN the path dips at least 0.15 eV under its start on that side of the top, so the barrier from that dip is higher. In r²SCAN another route's end, with the products placed otherwise, lies 0.17 eV under this one's, so the barrier from there is that much higher.", "HSE06": 0.04, "HISS": 0.06, "r²SCAN": 0.0}, {"member": "H₂", "note": "The step is the O vacancy + H₂ → 2 H on its cations. The two paths differ in whether Hf31–O85 changes, so some of the functionals' spread may come from that.", "HSE06": 2.13, "HISS": 2.42, "r²SCAN": 2.08, "r²SCAN+rVV10": 2.04, "RPBE": 1.73}, {"member": "a proton that strips its H", "note": "The step is H in the O vacancy + H on a nearby anion → the vacancy + H₂, in a cell of charge +2. In HSE06 and r²SCAN an atom over 5 Å away moves by over 0.4 Å between the ends, so the energies may include a change in the stack itself. In r²SCAN the program warned that an end may lie above its minimum, which would make the barrier from it too low. In r²SCAN another route's start, with the reactants placed otherwise, lies 0.13 eV under this one's, so the barrier from there is that much higher. In r²SCAN another route's end, with the products placed otherwise, lies 0.16 eV under this one's, so the barrier from there is that much higher."}]}, {"quantity": "the reaction energy, in eV", "methods_and_checks": [{"for": ["H that leaves", "a proton that strips its H"], "about": "Plane-wave PAW DFT, with waves that fade out about a cutoff of 510 eV and end at 561, the one k-point (¼, ¼, ¼) and 0.01 eV of Gaussian smearing. A learned potential proposed each route, and r²SCAN and HSE06 each relaxed its ends and its elastic band, unless a member's note says otherwise. The other hybrids are single points on HSE06's path, and the other functionals on r²SCAN's. Each member has its own lowest route, so the partner atoms can differ, as well as what the series changes. A route has a start and an end. Each is this route's own local minimum, with the reactants or the products side by side, and their lowest form can lie well under it. Against 10 measured activation energies of H₂'s reaction with dangling bonds and of the H's loss, with zero-point terms, HSE06 was 0.35 eV off on average (16% of their size). That missed our marks, but beat predicting no change between like cases. The others' mean misses were: HISS 0.36 eV (17%), r²SCAN 0.39 eV (18%). At the Si and Ge of a channel, its barriers counted from H₂ in the gas were on average 0.33 eV too low (21%), and its energies to free an H atom 0.48 eV too high (18%). Some of the measured barriers count from H₂ dissolved in the oxide, which could move that first error by 0.1 eV (6%) either way. Those are all in Si, SiGe, SiC or SiO₂, and no other material's, passivant's or step's energy was checked."}, {"for": ["H₂"], "about": "Plane-wave PAW DFT, with waves that fade out about a cutoff of 510 eV and end at 561, the one k-point (¼, ¼, ¼) and 0.01 eV of Gaussian smearing. A learned potential proposed each route, and r²SCAN and HSE06 each relaxed its ends and its elastic band, unless a member's note says otherwise. The other hybrids are single points on HSE06's path, and the other functionals on r²SCAN's. Each member has its own lowest route, so the partner atoms can differ, as well as what the series changes. A route has a start and an end. Each is this route's own local minimum, with the reactants or the products side by side, and their lowest form can lie well under it. A site alone was relaxed once from the clean stack's structure, with no search for lower forms. Against 10 measured activation energies of H₂'s reaction with dangling bonds and of the H's loss, with zero-point terms, HSE06 was 0.35 eV off on average (16% of their size). That missed our marks, but beat predicting no change between like cases. The others' mean misses were: HISS 0.36 eV (17%), r²SCAN 0.39 eV (18%). At the Si and Ge of a channel, its barriers counted from H₂ in the gas were on average 0.33 eV too low (21%), and its energies to free an H atom 0.48 eV too high (18%). Some of the measured barriers count from H₂ dissolved in the oxide, which could move that first error by 0.1 eV (6%) either way. Those are all in Si, SiGe, SiC or SiO₂, and no other material's, passivant's or step's energy was checked."}], "members": [{"member": "H that leaves", "note": "The step is H in the O vacancy → the vacancy + H on a nearby anion, in a cell of charge +1. In HSE06 and r²SCAN the program warned that an end may lie above its minimum, which would make the barrier from it too low. In HSE06 the path from the end has to climb at least 1.62 eV out of a well past the top, which is more than its barrier. So no rate is given that way. In HSE06 the path passes a well of at least 1.62 eV, so it is more than one step, and only one of its tops was climbed. In HSE06 the path dips at least 0.21 eV under its start on that side of the top, so the barrier from that dip is higher. In r²SCAN the end lies under 0.03 eV below the top, and so is hardly a minimum. In r²SCAN the path from the end has to climb at least 0.96 eV out of a well past the top, which is more than its barrier. So no rate is given that way. In r²SCAN the path passes a well of at least 0.96 eV, so it is more than one step, and only one of its tops was climbed. In r²SCAN the path dips at least 0.15 eV under its start on that side of the top, so the barrier from that dip is higher. In r²SCAN another route's end, with the products placed otherwise, lies 0.17 eV under this one's, so the barrier from there is that much higher.", "HSE06": 1.88, "HISS": 2.11, "r²SCAN": 1.97}, {"member": "H₂", "note": "The step is the O vacancy + H₂ → 2 H on its cations. The two paths differ in whether Hf31–O85 changes, so some of the functionals' spread may come from that.", "HSE06": -1.69, "HISS": -1.88, "r²SCAN": -1.71, "r²SCAN+rVV10": -1.67, "RPBE": -1.5}, {"member": "a proton that strips its H", "note": "The step is H in the O vacancy + H on a nearby anion → the vacancy + H₂, in a cell of charge +2. In HSE06 and r²SCAN an atom over 5 Å away moves by over 0.4 Å between the ends, so the energies may include a change in the stack itself. In r²SCAN the program warned that an end may lie above its minimum, which would make the barrier from it too low. In r²SCAN another route's start, with the reactants placed otherwise, lies 0.13 eV under this one's, so the barrier from there is that much higher. In r²SCAN another route's end, with the products placed otherwise, lies 0.16 eV under this one's, so the barrier from there is that much higher.", "HSE06": 0.3, "HISS": 0.27}]}]}